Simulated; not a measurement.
{"formula": "Ba2AgNi3F12", "space_group": "C2/m", "property": "refractive index and optical absorption", "method": {"name": "r²SCAN+U by independent particles, moved to HSE06's gap, without excitons, local fields, phonons or spin–orbit coupling", "program": "dft", "known_error": "We have no test on magnets, and in our tests on 54 other crystals with direct gaps over 1.2 eV, it missed the refractive index measured below the gap by 3% on average."}, "notes": ["The onsets share the error of HSE06's gap. In our tests on 44 magnetic insulators of 3d metals, HSE06 missed the measured gap, mostly an edge of absorption, by 0.7 eV on average, and was usually too wide.", "Coordinates of k are in the reciprocal axes of the conventional cell.", "The remaining notes are on the crystal's structure and ground state.", "r²SCAN+U can choose the wrong magnetic order, or give one to a crystal that really has none."], "caution": "Some of these results are doubtful; see the notes after them.", "values": {"refractive_index_at_long_wavelengths": 1.63, "electronic_permittivity": 2.67, "refractive_index_at_589_nm": 1.56, "refractive_index_at_589_nm_by_polarisation": {"nearly perpendicular to the ab plane": 1.48, "along b": 1.48, "at 3° from a": 1.7}, "birefringence_at_long_wavelengths": 0.152, "birefringence_at_589_nm": 0.223, "abbe_number": null, "onset_of_direct_absorption_at_1_per_μm_eV": 1.95, "onset_above_band_gap_eV": 0.08, "onset_of_direct_absorption_at_10_per_μm_eV": 4.8, "direct_absorption_at_589_nm_per_μm": 1.6, "efficiency_of_an_ideal_solar_cell_0.5_μm_thick_by_direct_absorption_percent": 19.2}, "structure": {"cell": {"a": 11.837, "b": 7.143, "c": 7.249, "beta": 123.72}, "sites": [["Ag", "2a", 0, 0, 0], ["Ba", "4i", 0.3947, 0, 0.6452], ["Ni", "2c", 0, 0, 0.5], ["Ni", "4e", 0.25, 0.25, 0], ["F", "4i", 0.1577, 0, 0.4895], ["F", "4i", 0.325, 0, 0.0119], ["F", "8j", 0.0694, 0.2172, 0.7187], ["F", "8j", 0.16, 0.1962, 0.1663]], "relaxed_in": "r²SCAN+U (U = 2.4 eV on Ni)", "starting_structure": "a calculated one from the Alexandria database"}, "ground_state": {"method": "r²SCAN+U", "program": "dft", "energy_above_hull_meV_per_atom": 79, "magnetic_order": "ferrimagnetic"}, "notes_on_the_results": {"notes": ["Every transition is moved up by 1.09 eV, which makes the least direct gap 1.94 eV, as in HSE06. The band gap in HSE06 is 1.87 eV, and without phonons nothing is absorbed between the two.", "The transition across r²SCAN+U's least direct gap, at the zone-boundary point k = (1, 0, −0.5), is weak: its Kane energy 2|p|²/m is 0.01 eV, as a mean over polarisations. No transition at that point up to 3.0 eV higher has a mean Kane energy of 1 eV.", "The polarisations' onsets lie close together: their spread, from where one reaches 1 per μm to where all do, is 0.07 eV.", "Up to 9 eV, the mean ε₂, smoothed by 0.1 eV, has peaks of 0.70 at 2.9 eV, 0.36 at 3.5 eV, 0.62 at 4.9 eV and 0.36 at 6.2 eV.", "Light of 589 nm lies above the direct gap, so the index there is the real part of a complex one, which we haven't tested and which can change fast with the wavelength. The mean index doesn't rise from 656 nm to 486, where it is 1.77 and 1.65, so it has no Abbe number.", "Sunlight (AM1.5G) offers 17.7 mA/cm² above the band gap of 1.87 eV, of which a film 500 nm thick on a mirror, with no reflection at its front, absorbs 13.3 by direct transitions. With only the radiative loss of a perfect absorber with that gap, a film's efficiency would be 19.2%. That is as uncertain as the absorption near the edge.", "The shift exceeds the gap that it corrects, so the strength of the absorption near the edge is uncertain. Where that absorption is strong, the index is uncertain too, even at long wavelengths. In a magnet one shift for all transitions is crude, and those within an ion's own shell, which colour many such crystals, are missing.", "The remaining notes are on the crystal's structure and ground state.", "The crystal's relaxation moved far from the starting structure.", "The crystal's relaxation began in space group R-3m with 18 atoms in the primitive cell, and didn't keep that symmetry.", "The crystal has moments on Ag, which has no U, and in our tests on such compounds the gap in r²SCAN+U was typically a third of HSE06's."]}, "run_times": {"this_property": ["HSE06 single point with band energies (18 atoms, 3×3×3 k-mesh, bands at 5 k-points, spin-polarised): 42 s on 16 vCPUs (AMD EPYC).", "r²SCAN+U single point with independent-particle optics (18 atoms, 144 k-points, 36-point k-mesh for the optics, 169 bands, k·p interpolation between the k-points, spin-polarised): 54 s on 16 vCPUs (AMD EPYC).", "r²SCAN+U single point with independent-particle optics (18 atoms, 144 k-points, 1 k-point for the optics, 49 empty bands, spin-polarised): 55 s on 16 vCPUs (AMD EPYC).", "Together these used 40 vCPU-minutes."]}}